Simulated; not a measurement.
{"formula": "Ca2MgNi2", "space_group": "C2/c", "property": "plasma frequency and Fermi velocity", "method": {"name": "r²SCAN", "program": "The DFT code and BoltzTraP2 26.3.1", "known_error": "In our tests on 28 metals, its plasma frequencies missed the measured ones by 13% in the median and were mostly too high, most of all in the magnets Fe and FeSn, at 1.7 and 2.6 times the measured."}, "notes": ["BoltzTraP2 interpolated the bands from 2076 irreducible k-points. The sums over the Fermi surface are at 300 K, without spin–orbit coupling. The plasma frequency is Drude's, unscreened. All electrons are taken to have one mean free path λ, which isn't calculated. Correlations that make electrons heavier are left out."], "structure": {"cell": {"a": 9.871, "b": 5.695, "c": 7.697, "beta": 103}, "sites": [["Ca", "8f", 0.1484, 0.1382, 0.1466], ["Mg", "4e", 0, 0.6099, 0.25], ["Ni", "8f", 0.1481, 0.3474, 0.5044]], "relaxed_in": "r²SCAN", "starting_structure": "a calculated one from the Alexandria database"}, "values": {"plasma_frequency_eV": 3.17, "rms_fermi_velocity_1e5_m_per_s": 4.25, "resistivity_times_mean_free_path_1e-16_ohm_m2": 22.0, "lowest_plasma_frequency_eV": 2.71, "highest_plasma_frequency_eV": 3.48, "resistivity_times_mean_free_path_along_best_axis_1e-16_ohm_m2": 18.2, "resistivity_times_mean_free_path_along_worst_axis_1e-16_ohm_m2": 27.3}, "ground_state": {"method": "r²SCAN", "program": "dft", "energy_above_hull_meV_per_atom": 37, "magnetic_order": "none"}, "notes_on_the_results": {"notes": ["The plasma frequency is 3.48 eV at 8° from [10−1], 3.26 along b and 2.71 at 22° from [101], with a root mean square of 3.17. On their own k-mesh, these sums have 0.45 states per eV and atom at the Fermi level.", "The resistivity times λ is 18.2 × 10⁻¹⁶ Ω m² at 7° from [10−1], 22.4 along b and 27.3 at 21° from [101], with a harmonic mean of 22.0."]}, "run_times": {"this_property": ["r²SCAN single point with band energies, 8 runs (10 atoms, 200 k-points): from 16 s (bands at 114 k-points) to 40 s (bands at 1,038 k-points) on 16 vCPUs (Intel Xeon), summing to 3.2 min.", "BoltzTraP2, band interpolation and Boltzmann transport, 4 runs (10 atoms, 6 bands): from 3 s (114 irreducible k-points) to 20 s (2,076 irreducible k-points) on 4 vCPUs (AMD EPYC), summing to 32 s.", "Together these used 53 vCPU-minutes."]}}